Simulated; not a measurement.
{"material": "Si/Si₀.₇₁₈₇₅Ge₀.₂₈₁₂₅ on Si₀.₇₅Ge₀.₂₅(001)", "family": "junctions of silicon, germanium and tin", "design": {"substrate": "Si0.75Ge0.25", "face": "001", "first": "Si", "second": "Si0.71875Ge0.28125"}, "junction": "Si/Si₀.₇₁₈₇₅Ge₀.₂₈₁₂₅ on Si₀.₇₅Ge₀.₂₅(001)", "substrate": "Si0.75Ge0.25", "face": "001", "method": "VASP. Each layer is strained to the substrate's lattice and relaxed in r²SCAN+rVV10. Its band edges are HSE06's, plus the shift that spin–orbit coupling gives the valence edge in r²SCAN. A superlattice of the two, relaxed in r²SCAN, lines them up. An alloy's conduction edge is the centre of its lowest unfolded valley. Its valence edge comes from the centre of its cell's three top levels, split again by the standard three-band formula, with its parents' calculated splitting under this strain and the cell's own strength of spin–orbit coupling.", "check_against_measurements": {"summary": "Against 19 measured junctions on (001), the barrier for holes missed by 0.10 eV on average, which passed narrowly. Most were measured by only one laboratory each, 17 have pure silicon as one side, and only three differ in tin, by up to 10%. The four barriers for electrons all join silicon to alloys with at most 35% germanium, so those in germanium-rich or tin alloys are unchecked, as are junctions of germanium with its tin alloys, the (110) face and the gaps.", "properties": {"barrier for holes": {"bar": "met", "least_change_taken_as_resolved": "0.2 eV"}, "barrier for electrons": {"bar": "missed, with only four measured junctions against the six needed, though those were 0.05 eV off on average", "least_change_taken_as_resolved": "0.2 eV"}}}, "limits": "The atoms are at rest and the interfaces abrupt. Each layer is taken as coherent and uniform, whether or not it could be grown so. This method's gaps are mostly too small, by up to about 0.3 eV in cubic III–V compounds, 0.5 in cubic II–VI ones and 0.9 in ZnO, so it can close a narrow gap that is really open. Against the centre of the top levels in cells of 256 atoms, in r²SCAN without spin–orbit coupling, an alloy's valence edge was mostly within 0.04 eV, but up to 0.12 too low in alloys of very unlike anions, whose highest, partly localised level lay up to 0.18 above it. The small cell also mixes the valleys, so the conduction edge can lie 0.3 eV above the cell's lowest level, and is then uncertain by about 0.1.", "definition": "A barrier is the step in energy that a carrier meets in passing from the first layer into the second, as the mean of the superlattice's two interfaces. For electrons it is the second layer's conduction edge less the first's, and for holes the first layer's valence edge less the second's.", "barriers_eV": {"HSE06": {"electrons": 0.229, "holes": -0.136}, "HSE06 with spin–orbit coupling": {"electrons": 0.229, "holes": -0.175}}, "alignment_as_calculated": "of type II, with electrons in the first layer and holes in the second, whose edges lie 0.79 eV apart, though its smaller barrier is near enough to zero for the method's error to change the type", "first_layer": {"material": "Si", "cell": "four atoms", "unstrained_a_by_Vegards_law_A": 5.432, "mean_strain_in_plane_percent": 0.99, "strain_along_growth_axis_percent": -0.77, "mean_tensile_stress_in_plane_GPa": 1.8, "mean_bond_lengths_A": {"Si–Si": 2.362}, "band_gap_eV": {"HSE06": 0.964, "HSE06 with spin–orbit coupling": 0.961}, "HSE06_valleys_above_conduction_edge_eV": {"Δ": [0.16, 0.16, 0.0], "X": [0.31, 0.31, 0.16], "L": [1.12, 1.12, 1.12, 1.12], "Γ": [2.22]}, "r2SCAN_splitting_of_top_two_valence_bands_eV": 0.117, "structure_before_relaxing": {"cell_A": [[3.879, 0.0, 0.0], [0.0, 3.879, 0.0], [0.0, 0.0, 5.382]], "symbols": ["Si", "Si", "Si", "Si"], "positions_A": [[0.0, 0.0, 0.673], [1.94, 0.0, 2.018], [1.94, 1.94, 3.364], [0.0, 1.94, 4.709]]}, "structure_after_relaxing": {"cell_A": [[3.879, 0.0, 0.0], [0.0, 3.879, 0.0], [0.0, 0.0, 5.39]], "symbols": ["Si", "Si", "Si", "Si"], "positions_A": [[-0.0, 0.0, 0.674], [1.94, -0.0, 2.021], [1.94, 1.94, 3.369], [0.0, 1.94, 4.716]]}}, "second_layer": {"material": "Si0.71875Ge0.28125", "cell": "one special quasirandom structure of 32 atoms", "unstrained_a_by_Vegards_law_A": 5.493, "mean_strain_in_plane_percent": -0.13, "strain_along_growth_axis_percent": -0.11, "mean_tensile_stress_in_plane_GPa": -0.0, "mean_bond_lengths_A": {"Ge–Ge": 2.422, "Si–Ge": 2.393, "Si–Si": 2.355}, "band_gap_eV": {"HSE06": 1.058, "HSE06 with spin–orbit coupling": 1.016}, "HSE06_valleys_above_conduction_edge_eV": {"Δ": [0.02, 0.02, 0.0], "X": [0.13, 0.12, 0.08], "L": [0.75, 0.75, 0.74, 0.75], "Γ": [2.05]}, "splitting_of_top_two_valence_bands_from_its_parents_under_this_strain_eV": 0.012, "small_cells_own_highest_level_above_the_valence_edge_eV": 0.0, "structure_before_relaxing": {"cell_A": [[7.758, 0.0, 0.0], [0.0, 7.758, 0.0], [0.0, 0.0, 10.999]], "symbols": ["Si", "Si", "Si", "Si", "Ge", "Si", "Si", "Ge", "Si", "Si", "Si", "Si", "Si", "Ge", "Si", "Si", "Ge", "Si", "Si", "Si", "Ge", "Ge", "Ge", "Si", "Si", "Si", "Ge", "Si", "Si", "Si", "Ge", "Si"], "positions_A": [[0.0, 0.0, 0.687], [1.94, 0.0, 2.062], [1.94, 1.94, 3.437], [0.0, 1.94, 4.812], [0.0, 0.0, 6.187], [1.94, 0.0, 7.562], [1.94, 1.94, 8.937], [0.0, 1.94, 10.312], [0.0, 3.879, 0.687], [1.94, 3.879, 2.062], [1.94, 5.819, 3.437], [0.0, 5.819, 4.812], [0.0, 3.879, 6.187], [1.94, 3.879, 7.562], [1.94, 5.819, 8.937], [0.0, 5.819, 10.312], [3.879, 0.0, 0.687], [5.819, 0.0, 2.062], [5.819, 1.94, 3.437], [3.879, 1.94, 4.812], [3.879, 0.0, 6.187], [5.819, 0.0, 7.562], [5.819, 1.94, 8.937], [3.879, 1.94, 10.312], [3.879, 3.879, 0.687], [5.819, 3.879, 2.062], [5.819, 5.819, 3.437], [3.879, 5.819, 4.812], [3.879, 3.879, 6.187], [5.819, 3.879, 7.562], [5.819, 5.819, 8.937], [3.879, 5.819, 10.312]]}, "structure_after_relaxing": {"cell_A": [[7.758, 0.0, 0.0], [0.0, 7.758, 0.0], [0.0, 0.0, 10.974]], "symbols": ["Si", "Si", "Si", "Si", "Ge", "Si", "Si", "Ge", "Si", "Si", "Si", "Si", "Si", "Ge", "Si", "Si", "Ge", "Si", "Si", "Si", "Ge", "Ge", "Ge", "Si", "Si", "Si", "Ge", "Si", "Si", "Si", "Ge", "Si"], "positions_A": [[0.007, -0.021, 0.718], [1.919, -0.003, 2.094], [1.936, 1.954, 3.419], [0.004, 1.968, 4.771], [0.039, 0.004, 6.148], [1.944, -0.0, 7.587], [1.96, 1.928, 8.921], [0.03, 1.943, 10.32], [0.014, 3.899, 0.716], [1.941, 3.882, 2.063], [1.939, 5.804, 3.425], [0.027, 5.791, 4.791], [-0.012, 3.876, 6.147], [1.94, 3.879, 7.539], [1.937, 5.831, 8.943], [0.025, 5.815, 10.325], [3.872, 0.003, 0.697], [5.839, 0.02, 2.063], [5.823, 1.947, 3.417], [3.875, 1.964, 4.764], [3.841, -0.0, 6.141], [5.815, -0.005, 7.539], [5.797, 1.977, 8.92], [3.85, 1.967, 10.298], [3.864, 3.877, 0.695], [5.816, 3.859, 2.032], [5.819, 5.812, 3.424], [3.852, 5.794, 4.785], [3.892, 3.879, 6.141], [5.819, 3.884, 7.492], [5.822, 5.781, 8.943], [3.855, 5.792, 10.304]]}}, "superlattice_before_relaxing": {"cell_A": [[7.758, 0.0, 0.0], [0.0, 7.758, 0.0], [0.0, 0.0, 32.631]], "symbols": ["Si", "Si", "Si", "Si", "Si", "Si", "Si", "Si", "Si", "Si", "Si", "Si", "Si", "Si", "Si", "Si", "Si", "Si", "Si", "Si", "Si", "Si", "Si", "Si", "Si", "Si", "Si", "Si", "Si", "Si", "Si", "Si", "Si", "Si", "Si", "Si", "Si", "Si", "Si", "Si", "Si", "Si", "Si", "Si", "Si", "Si", "Si", "Si", "Si", "Si", "Si", "Si", "Ge", "Si", "Si", "Ge", "Si", "Si", "Si", "Si", "Si", "Ge", "Si", "Si", "Ge", "Si", "Si", "Si", "Ge", "Ge", "Ge", "Si", "Si", "Si", "Ge", "Si", "Si", "Si", "Ge", "Si", "Si", "Si", "Si", "Si", "Si", "Si", "Si", "Si", "Ge", "Si", "Si", "Si", "Si", "Si", "Ge", "Si"], "positions_A": [[0.0, 0.0, 0.674], [1.94, 0.0, 2.021], [1.94, 1.94, 3.369], [0.0, 1.94, 4.716], [0.0, 0.0, 6.064], [1.94, 0.0, 7.411], [1.94, 1.94, 8.759], [0.0, 1.94, 10.106], [0.0, 0.0, 11.454], [1.94, 0.0, 12.801], [1.94, 1.94, 14.149], [0.0, 1.94, 15.497], [0.0, 3.879, 0.674], [1.94, 3.879, 2.021], [1.94, 5.819, 3.369], [0.0, 5.819, 4.716], [0.0, 3.879, 6.064], [1.94, 3.879, 7.411], [1.94, 5.819, 8.759], [0.0, 5.819, 10.106], [0.0, 3.879, 11.454], [1.94, 3.879, 12.801], [1.94, 5.819, 14.149], [0.0, 5.819, 15.497], [3.879, 0.0, 0.674], [5.819, 0.0, 2.021], [5.819, 1.94, 3.369], [3.879, 1.94, 4.716], [3.879, 0.0, 6.064], [5.819, 0.0, 7.411], [5.819, 1.94, 8.759], [3.879, 1.94, 10.106], [3.879, 0.0, 11.454], [5.819, 0.0, 12.801], [5.819, 1.94, 14.149], [3.879, 1.94, 15.497], [3.879, 3.879, 0.674], [5.819, 3.879, 2.021], [5.819, 5.819, 3.369], [3.879, 5.819, 4.716], [3.879, 3.879, 6.064], [5.819, 3.879, 7.411], [5.819, 5.819, 8.759], [3.879, 5.819, 10.106], [3.879, 3.879, 11.454], [5.819, 3.879, 12.801], [5.819, 5.819, 14.149], [3.879, 5.819, 15.497], [0.007, 7.738, 16.889], [1.919, 7.755, 18.265], [1.936, 1.954, 19.589], [0.004, 1.968, 20.941], [0.039, 0.004, 22.318], [1.944, 7.758, 23.757], [1.96, 1.928, 25.091], [0.03, 1.943, 26.49], [0.014, 3.899, 16.886], [1.941, 3.882, 18.233], [1.939, 5.804, 19.595], [0.027, 5.791, 20.962], [7.746, 3.876, 22.318], [1.94, 3.879, 23.709], [1.937, 5.831, 25.114], [0.025, 5.815, 26.495], [3.872, 0.003, 16.867], [5.839, 0.02, 18.233], [5.823, 1.947, 19.587], [3.875, 1.964, 20.935], [3.841, 7.758, 22.312], [5.815, 7.754, 23.709], [5.797, 1.977, 25.09], [3.85, 1.967, 26.468], [3.864, 3.877, 16.865], [5.816, 3.859, 18.202], [5.819, 5.812, 19.594], [3.852, 5.794, 20.955], [3.892, 3.879, 22.311], [5.819, 3.884, 23.662], [5.822, 5.781, 25.113], [3.855, 5.792, 26.474], [0.007, 7.738, 27.863], [1.919, 7.755, 29.238], [1.936, 1.954, 30.563], [0.004, 1.968, 31.915], [0.014, 3.899, 27.86], [1.941, 3.882, 29.207], [1.939, 5.804, 30.569], [0.027, 5.791, 31.936], [3.872, 0.003, 27.841], [5.839, 0.02, 29.207], [5.823, 1.947, 30.561], [3.875, 1.964, 31.909], [3.864, 3.877, 27.839], [5.816, 3.859, 29.176], [5.819, 5.812, 30.568], [3.852, 5.794, 31.929]]}, "superlattice_after_relaxing": {"cell_A": [[7.758, 0.0, 0.0], [0.0, 7.758, 0.0], [0.0, 0.0, 32.631]], "symbols": ["Si", "Si", "Si", "Si", "Si", "Si", "Si", "Si", "Si", "Si", "Si", "Si", "Si", "Si", "Si", "Si", "Si", "Si", "Si", "Si", "Si", "Si", "Si", "Si", "Si", "Si", "Si", "Si", "Si", "Si", "Si", "Si", "Si", "Si", "Si", "Si", "Si", "Si", "Si", "Si", "Si", "Si", "Si", "Si", "Si", "Si", "Si", "Si", "Si", "Si", "Si", "Si", "Ge", "Si", "Si", "Ge", "Si", "Si", "Si", "Si", "Si", "Ge", "Si", "Si", "Ge", "Si", "Si", "Si", "Ge", "Ge", "Ge", "Si", "Si", "Si", "Ge", "Si", "Si", "Si", "Ge", "Si", "Si", "Si", "Si", "Si", "Si", "Si", "Si", "Si", "Ge", "Si", "Si", "Si", "Si", "Si", "Ge", "Si"], "positions_A": [[0.001, 0.005, 0.657], [1.939, 0.007, 2.011], [1.939, 1.939, 3.368], [-0.002, 1.939, 4.712], [-0.001, -0.001, 6.058], [1.94, -0.0, 7.407], [1.94, 1.939, 8.756], [-0.0, 1.938, 10.105], [-0.001, -0.001, 11.456], [1.939, -0.003, 12.806], [1.935, 1.943, 14.146], [0.005, 1.937, 15.506], [0.003, 3.874, 0.666], [1.941, 3.872, 2.015], [1.94, 5.819, 3.355], [-0.0, 5.819, 4.706], [-0.001, 3.88, 6.058], [1.94, 3.879, 7.407], [1.94, 5.819, 8.756], [-0.001, 5.82, 10.103], [-0.001, 3.88, 11.448], [1.934, 3.882, 12.8], [1.935, 5.816, 14.158], [-0.001, 5.821, 15.518], [3.877, 0.007, 0.66], [5.819, 0.001, 2.007], [5.818, 1.939, 3.359], [3.881, 1.939, 4.711], [3.879, -0.001, 6.058], [5.818, -0.001, 7.407], [5.818, 1.939, 8.756], [3.879, 1.94, 10.108], [3.879, -0.001, 11.457], [5.819, -0.001, 12.807], [5.823, 1.941, 14.154], [3.875, 1.962, 15.485], [3.876, 3.872, 0.659], [5.817, 3.878, 2.008], [5.818, 5.819, 3.356], [3.879, 5.819, 4.707], [3.879, 3.88, 6.057], [5.818, 3.88, 7.408], [5.818, 5.819, 8.757], [3.879, 5.819, 10.107], [3.88, 3.88, 11.458], [5.824, 3.88, 12.803], [5.823, 5.817, 14.157], [3.88, 5.797, 15.496], [0.005, 7.764, 16.871], [1.915, 7.76, 18.255], [1.936, 1.958, 19.581], [0.007, 1.97, 20.94], [0.042, 0.003, 22.318], [1.945, 7.757, 23.762], [1.962, 1.928, 25.096], [0.032, 1.945, 26.499], [0.0, 3.873, 16.856], [1.938, 3.877, 18.205], [1.934, 5.8, 19.576], [0.031, 5.789, 20.958], [7.748, 3.877, 22.317], [1.941, 3.88, 23.711], [1.937, 5.83, 25.12], [0.026, 5.812, 26.505], [3.874, 0.005, 16.869], [5.844, 0.026, 18.231], [5.823, 1.947, 19.591], [3.873, 1.966, 20.932], [3.838, 7.756, 22.307], [5.815, 7.753, 23.711], [5.796, 1.981, 25.095], [3.85, 1.97, 26.477], [3.879, 3.874, 16.856], [5.82, 3.853, 18.202], [5.825, 5.813, 19.587], [3.849, 5.793, 20.941], [3.891, 3.882, 22.307], [5.819, 3.885, 23.66], [5.822, 5.778, 25.12], [3.854, 5.789, 26.483], [0.007, 7.736, 27.869], [1.919, 7.754, 29.243], [1.935, 1.94, 30.583], [-0.002, 1.944, 31.934], [0.018, 3.901, 27.879], [1.943, 3.883, 29.239], [1.941, 5.818, 30.595], [0.022, 5.814, 31.958], [3.873, 0.003, 27.846], [5.839, 0.019, 29.214], [5.823, 1.945, 30.569], [3.881, 1.938, 31.925], [3.86, 3.877, 27.857], [5.815, 3.86, 29.189], [5.817, 5.814, 30.581], [3.857, 5.82, 31.96]]}, "run_times": ["r²SCAN+rVV10 relaxation of a strained layer in VASP, 2 runs (4 to 32 atoms): 111 to 1,243 s each on 16 vCPUs (AMD EPYC).", "r²SCAN and HSE06 levels of a strained layer in VASP, 2 runs (4 to 32 atoms): 34 to 1,181 s each on 16 vCPUs (AMD EPYC, Intel Xeon).", "r²SCAN levels of a strained layer, without and with spin–orbit coupling, in VASP, 2 runs (4 to 32 atoms): 35 to 587 s each on 16 vCPUs (AMD EPYC, Intel Xeon).", "r²SCAN relaxation of the superlattice in VASP (96 atoms): 703 s on 60 vCPUs (Intel Xeon)."]}